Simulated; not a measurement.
{"formula": "V5Ga2Si", "space_group": "I4/mcm", "property": "orbital make-up of the electronic states", "method": {"name": "r²SCAN, with Löwdin's projections of the states", "program": "our DFT code", "known_error": "In our tests on 61 crystals, our DFT code and VASP agreed within 0.05 eV on a centre and 1 point on a share nine times in ten, but another choice of orbitals often changes a share by 10 to 60% of itself, and typically moves a centre by 0.1 eV, or by 0.3 for an early metal's d and 0.7 for a metal's p."}, "notes": ["Our DFT code projects the states on free atoms' orbitals, made orthogonal by Löwdin's method, and our own script averages over energy, so counts and shares are approximate.", "A shell's centre is the mean energy of the middle 80% of its filled states, over all its element's atoms, and its marks are the means around their 10% and 90% points. Its count includes its share of the bonds, so a formally empty shell has one too.", "Energies are from the Fermi level, and states are counted down to −17 eV. A shell may have gaps between its marks, so its centre is a mean and needn't be a level. Weight in a distant band can pull a mark far out, and the centre too.", "Densities of states are of both spins, and are converged to about 5%, except beside narrow peaks and in dips. Those at the Fermi level are averaged over about 0.1 eV, so beside a steep edge they take in its tail.", "The rest of the states lies in shells that aren't named, such as most elements' outer s, or in no orbital, as between the atoms. Most metals' empty p shells aren't projected on, so their neighbours' counts and shares take in part of that weight.", "The remaining notes are on the crystal's structure and ground state.", "r²SCAN's large moments on V made several metals' volumes over 5% too large in our tests."], "caution": "The crystal's structure or ground state is in some doubt; see the notes after the results.", "structure": {"cell": {"a": 6.371, "c": 10.885}, "sites": [["V", "4c", 0, 0, 0], ["V", "16l", 0.1641, 0.6641, 0.1609], ["Ga", "8h", 0.3651, 0.8651, 0], ["Si", "4a", 0, 0, 0.25]], "relaxed_in": "r²SCAN", "starting_structure": "a calculated one from the Alexandria database"}, "values": {"filled_shells": {"V 3d": {"electrons_per_atom": 4.0, "centre_eV": -1.7, "lower_mark_eV": -4.2, "upper_mark_eV": -0.6}, "Ga 4s": {"electrons_per_atom": 1.1, "centre_eV": -7.2, "lower_mark_eV": -9.6, "upper_mark_eV": -3.4}, "Ga 4p": {"electrons_per_atom": 2.5, "centre_eV": -3.25, "lower_mark_eV": -7.3, "upper_mark_eV": -1.2}, "Si 3p": {"electrons_per_atom": 3.1, "centre_eV": -3.57, "lower_mark_eV": -5.3, "upper_mark_eV": -1.8}}, "states_at_the_fermi_level_per_eV_per_atom": 0.31, "mean_states_per_eV_per_atom_in_ranges_from_the_fermi_level": {"−1.5 to 0 eV": 0.99, "−0.3 to 0 eV": 0.32, "0 to 0.3 eV": 0.46, "0 to 1.5 eV": 0.98}, "shares_at_the_fermi_level_percent": {"V 3d": 84, "Ga 4p": 8, "Si 3p": 3, "the rest": 4}, "states_at_the_fermi_level_per_eV_per_atom_of_its_element": {"V 3d": 0.42, "Ga 4s": 0.006, "Ga 4p": 0.098, "Si 3p": 0.076}}, "ground_state": {"method": "r²SCAN", "program": "our DFT code", "energy_above_hull_meV_per_atom": 67, "magnetic_order": "antiferromagnetic"}, "notes_on_the_results": {"notes": ["Within 1.5 eV of the Fermi level the density of states, per eV and atom and averaged over about 0.1 eV, is highest (1.86) at +1.40 eV. Within 1.5 eV of the Fermi level it is lowest (0.29) at −0.10 eV.", "The remaining notes are on the crystal's structure and ground state.", "Only some starts reach its moments, and DFT often gives such a metal moments that the real one lacks, so this one's may not be real."]}, "run_times": {"this_property": ["Our DFT code, r²SCAN single point with density of states (32 atoms, 144 k-points, 726-point k-mesh for the density of states, spin-polarised): 87 s on 16 vCPUs (AMD EPYC)."]}}